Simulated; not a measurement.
{"formula": "Bi7Fe3Ti3O21", "space_group": "Cm", "property": "Bader charges", "method": {"name": "r²SCAN+U (U = 2.5 eV on Fe and 1.4 eV on Ti), with Bader's analysis of the density", "program": "our DFT code", "known_error": "In our tests on over 100 crystals, our DFT code's and VASP's mean charges of an element differed by 0.01 e in the median, and by about 0.3 e at most, in perchlorates, where our DFT code's match a calculation with all the electrons."}, "notes": ["Sites are numbered by element in the order of the structure's list, and are given only where an element's atoms differ by 0.05 e or more.", "A Bader charge is not an oxidation state: in a salt it's usually smaller, and in an alloy it also counts how the atoms share the space.", "Our own script averages the atoms' charges, and gives any maximum of the density on a bond between two like atoms of a non-metal or metalloid to those atoms.", "The values leave out spin–orbit coupling.", "The remaining notes are on the crystal's structure and ground state.", "In our tests on oxides, the gap in r²SCAN with a U missed measured ones by 0.5 eV on average, and was about as often too wide as too narrow.", "With spin–orbit coupling a gap in r²SCAN+U is usually too narrow, so it needn't be nearer the real one than the gap without.", "r²SCAN+U can choose the wrong magnetic order, or give one to a crystal that really has none."], "caution": "The crystal's structure or ground state is in some doubt; see the notes after the results.", "values": {"mean_charges_e": {"Bi": 1.95, "Fe": 1.91, "Ti": 2.35, "O": -1.26}, "charges_of_unlike_sites_e": {"Bi1": 1.97, "Bi2": 1.95, "Bi3": 1.95, "Bi4": 1.95, "Bi5": 1.92, "Bi6": 1.94, "Bi7": 1.97, "O1": -1.19, "O2": -1.29, "O3": -1.28, "O4": -1.28, "O5": -1.28, "O6": -1.29, "O7": -1.16, "O8": -1.27, "O9": -1.26, "O10": -1.23, "O11": -1.28, "O12": -1.25, "O13": -1.28, "O14": -1.28}, "mean_basin_volumes_Å3": {"Bi": 18.9, "Fe": 7.4, "Ti": 7.1, "O": 12.9}}, "structure": {"cell": {"a": 5.707, "b": 5.55, "c": 28.331, "beta": 95.35}, "sites": [["Bi", "2a", 0, 0, 0], ["Bi", "2a", 0.0337, 0, 0.1657], ["Bi", "2a", 0.0862, 0, 0.3052], ["Bi", "2a", 0.1584, 0, 0.4589], ["Bi", "2a", 0.2425, 0, 0.6014], ["Bi", "2a", 0.3242, 0, 0.7426], ["Bi", "2a", 0.4475, 0, 0.9118], ["Fe", "2a", 0.4874, 0, 0.2409], ["Fe", "2a", 0.6211, 0, 0.5219], ["Fe", "2a", 0.7017, 0, 0.6639], ["Ti", "2a", 0.4377, 0, 0.0971], ["Ti", "2a", 0.5617, 0, 0.3809], ["Ti", "2a", 0.7888, 0, 0.8109], ["O", "2a", 0.3747, 0, 0.0341], ["O", "2a", 0.4124, 0, 0.1721], ["O", "2a", 0.4679, 0, 0.3127], ["O", "2a", 0.5329, 0, 0.4486], ["O", "2a", 0.6142, 0, 0.5907], ["O", "2a", 0.694, 0, 0.7328], ["O", "2a", 0.7925, 0, 0.8728], ["O", "4b", -0.0046, 0.2594, 0.7985], ["O", "4b", 0.1498, 0.2407, 0.1078], ["O", "4b", 0.1619, 0.2489, 0.9545], ["O", "4b", 0.1994, 0.2319, 0.2453], ["O", "4b", 0.2586, 0.2414, 0.3798], ["O", "4b", 0.3329, 0.235, 0.5157], ["O", "4b", 0.412, 0.2339, 0.658]], "relaxed_in": "r²SCAN+U (U = 2.5 eV on Fe and 1.4 eV on Ti)", "starting_structure": "a calculated one from the Materials Project"}, "ground_state": {"method": "r²SCAN+U", "program": "our DFT code", "energy_above_hull_meV_per_atom": 30, "magnetic_order": "antiferromagnetic"}, "notes_on_the_results": {"notes": ["The remaining notes are on the crystal's structure and ground state.", "The ground state's band edges weren't searched for again with spin–orbit coupling, so its gap with that may be too wide."]}, "run_times": {"this_property": ["Our DFT code, r²SCAN+U single point with Bader charges (68 atoms, 40 k-points, spin-polarised): 9.2 min on 16 vCPUs (AMD EPYC)."]}}